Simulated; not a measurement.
{"formula": "YZr2Zn6", "space_group": "P6/mmm", "property": "optical response and colour of a metal", "method": {"name": "r²SCAN", "program": "dft", "known_error": "In our tests on 21 metals, its reflectance near 633 nm missed the measured one by 4 percentage points in the median, but by 19 to 28 in copper, TiN and AuAl₂, and in an earlier test by 38 in VN."}, "notes": ["The spectrum is that of independent particles, without local fields or spin–orbit coupling. The free electrons' damping isn't calculated, but taken as 0.1 eV. The transitions between bands are smeared by 0.1 eV, and their lifetimes, which would smooth peaks and dips, are left out.", "A reflectance is a flat surface's at normal incidence, and the colour is that of its mirror reflection in daylight. They and ε are means over polarisations. The film is free-standing and has that mean ε, and the sunlight is AM1.5G. The sphere is far smaller than the wavelength, and a value for a range is a mean over photon energy.", "The lowest plasmon is taken as the first energy at which ε₁ rises through zero with an ε₂ under 2, or under 5 if that zero is sharp. The strongest peak of energy loss can lie far higher. Over 8 eV ε₁ often grazes zero, so the plasmon can be many eV wide, and another zero could have counted. Its energy hasn't been tested against measurement."], "structure": {"cell": {"a": 7.497, "c": 3.3}, "sites": [["Y", "1a", 0, 0, 0], ["Zr", "2c", "1/3", "2/3", 0], ["Zn", "6k", 0.338, 0, 0.5]], "relaxed_in": "r²SCAN", "starting_structure": "a calculated one from the Alexandria database"}, "values": {"unscreened_plasma_energy_of_free_electrons_eV": 4.04, "least_unscreened_plasma_energy_over_polarisations_eV": 3.57, "polarisation_of_plasmon_and_onset": "along c", "lowest_plasmon_eV": 14.67, "interband_onset_eV": null, "reflectance_percent": {"450 nm": 39, "550 nm": 46, "633 nm": 52, "650 nm": 53}, "permittivity_at_633_nm": {"ε1": -3.9, "ε2": 14}, "interband_ε2": {"0.5 eV": 69, "0.75 eV": 24, "1 eV": 21, "1.25 eV": 23, "1.5 eV": 24, "2 eV": 13, "3 eV": 8.4, "5 eV": 10}, "plasmonic_quality_−ε1/ε2_at_633_nm": 0.28, "colour_CIELAB": {"L*": 74, "a*": 1, "b*": 9, "C*": 9}, "sunlight_absorbed_by_an_opaque_piece_percent": 46, "daylight_through_a_10_nm_film_percent": 37, "width_of_hyperbolic_range_eV": 0.0, "absorption_of_a_small_sphere_in_water_um2_per_um3": {"400 to 700 nm": 20, "700 to 1350 nm": 6.6}, "mean_interband_ε2_from_800_to_2500_nm": 28}, "ground_state": {"method": "r²SCAN", "program": "dft", "energy_above_hull_meV_per_atom": 39, "magnetic_order": "none"}, "notes_on_the_results": {"notes": ["The free electrons' plasma energy is 4.04 eV (3.6 across c and 4.8 along c). The plasmon is given for light polarised along c, where the crystal conducts best. That polarisation's ε₁ first rises through zero at 1.20 eV, but with an ε₂ of 24 that is too damped to count as a plasmon. The lowest zero that is sharp, or has little loss, is the plasmon at 14.67 eV.", "Up to 8 eV, the mean ε₂ of the transitions between bands has local peaks of 16 at 4.4 eV and 10 at 5.8 eV. For light polarised along c, the ε₂ of the transitions between bands is already over 1 at 0.3 eV, the lowest energy that is looked at, so no onset is given. A clear window, in which it stays under 1 just above the plasmon, is looked for only where the plasmon lies under 5 eV.", "At 633 nm, by axis, ε is −0.80 + 11i across c and −10 + 20i along c. Depending on the polarisation, it reflects 46% across c and 65% along c, a contrast of 19 points.", "The absorption of a small sphere of it in water has no strong, clear peak between 0.5 and 5 eV, but rises to 52 μm² per μm³ by 5 eV. The sphere's plasmon needs ε₁ near −3.5 and a small ε₂.", "From 2.04 eV to 3.18 eV, ε₁ is negative for one polarisation and positive for another, and that is the widest of several such stretches. But to count as hyperbolic it has to be larger in size than ε₂ in both, and no such range is 0.05 eV wide. Within that stretch it comes nearest at 2.70 eV, where ε is 3.6 + 8.7i across c and −3.5 + 8.4i along c."]}, "run_times": {"this_property": ["r²SCAN single point with independent-particle optics (9 atoms, 468 k-points, 120 bands, k·p interpolation between the k-points): 72 s on 4 vCPUs (AMD EPYC)."]}}